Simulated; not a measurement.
{"formula": "La3Pd4Al4", "space_group": "I-43m", "property": "Bader charges", "method": {"name": "r²SCAN, with Bader's analysis of the density", "program": "our DFT code", "known_error": "In our tests on over 100 crystals, our DFT code's and VASP's mean charges of an element differed by 0.01 e in the median, and by about 0.3 e at most, in perchlorates, where our DFT code's match a calculation with all the electrons."}, "notes": ["A Bader charge is not an oxidation state: in a salt it's usually smaller, and in an alloy it also counts how the atoms share the space.", "Our own script averages the atoms' charges, and gives any maximum of the density on a bond between two like atoms of a non-metal or metalloid to those atoms.", "Electrons between the atoms, as in an electride, count as an atom's unless the density has a maximum there."], "caution": "The crystal's structure or ground state is in some doubt; see the notes after the results.", "values": {"mean_charges_e": {"La": 1.46, "Pd": -2.46, "Al": 1.36}, "mean_basin_volumes_Å3": {"La": 24.2, "Pd": 31.8, "Al": 9.9}}, "structure": {"cell": {"a": 7.822}, "sites": [["La", "6b", 0, 0.5, 0.5], ["Pd", "8c", 0.1905, 0.1905, 0.1905], ["Al", "8c", 0.3721, 0.3721, 0.3721]], "relaxed_in": "r²SCAN", "starting_structure": "a calculated one from the Alexandria database"}, "ground_state": {"method": "r²SCAN", "program": "our DFT code", "energy_above_hull_meV_per_atom": 89, "magnetic_order": "none"}, "notes_on_the_results": {"notes": ["The remaining notes are on the crystal's structure and ground state.", "The crystal lies 89 meV per atom above another structure of this formula, one from Alexandria in space group Immm."]}, "run_times": {"this_property": ["Our DFT code, r²SCAN single point with Bader charges (11 atoms, 8×8×8 k-mesh): 18 s on 4 vCPUs (AMD EPYC)."]}}